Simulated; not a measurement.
{"material": "amorphous Si₅₄Mg₄₆ oxide", "family": "silicate glasses and oxynitrides", "design": {"base": "Si", "second": "Mg", "second_percent": 46, "third": null, "third_percent": 0, "fourth": null, "fourth_percent": 0, "nitrogen": 0}, "nominal_atomic_percent": {"Mg": 18.11, "O": 60.63, "Si": 21.26}, "method": "One cell of this glass, which learned potentials quenched from the melt and DFT then relaxed. One cell's values scatter about the glass's. Springs kept the hot anions from pairing. So fast a quench leaves more disorder than a real glass has, and the composition may really crystallise or unmix. VASP then calculated the cells in r²SCAN+rVV10 at one k-point, without spin. A cell counts as relaxed if no force is over 0.15 eV/Å. A learned potential proposes how the ions follow a strain or a field, and directions in which it slides are pinned. That can leave one cell's modulus a fifth too high. The moduli are Voigt's averages, an upper bound. Neighbours are counted within 1.32 times the cation's usual distance to its three nearest anions, and their means are over the cations. The mean bond length averages each kind of bond's median. The formation energy is from the elements' crystals and molecules, whose runs had their own cutoff and k-meshes, with no correction. The electrons' responses are plain r²SCAN's. The spectrum is of independent electrons on a finer mesh, with the empty bands raised by HSE06's shift. Tauc's line is fitted where α is 30,000 to 200,000 per cm, and no gap is given where it ends well below the cells' lowest transitions. The index is at 633 nm, from ε∞ in a finite field, with that spectrum's dispersion.", "check_against_measurements": {"summary": "Against measurements on dense films and bulk glasses of oxides and oxynitrides, this method's mean error, and its root-mean-square error in a change, were: density 1% low and 5% (45 cases); Young's modulus 18% low and 21% (29 cases); index 1% high and 3% (34 cases); dielectric constant κ 3% low and 37% (76 cases); Tauc gap 13% low and 23% (31 cases, and 1 with no value). Over amorphous materials of all sorts, they were 1% high and 2% for 50 bond lengths, and 1% high and 13% for 53 coordination numbers. No formation energy or thermal conductivity was compared.", "properties": {"density": {"bar": "met", "least_change_taken_as_resolved": "12%"}, "Young's modulus": {"bar": "missed, with an error in a change of 21% (23% among films), against a bar of 11% and 64% for predicting no change", "least_change_taken_as_resolved": "26%"}, "refractive index": {"bar": "missed, with an error in a change of 4.1% among films, against a bar of 3.5% and 19% for predicting no change", "least_change_taken_as_resolved": "7%"}, "dielectric constant κ": {"bar": "missed, with an error in a change of 37% (45% among films), against a bar of 15% and 90% for predicting no change", "least_change_taken_as_resolved": "45%"}, "Tauc gap": {"bar": "missed, with an error in a change of 23%, against a bar of 9% and 39% for predicting no change", "least_change_taken_as_resolved": "26%"}, "mean bond length": {"bar": "missed, with an error in a change of 2.7% among films, against a bar of 2% and 22% for predicting no change", "least_change_taken_as_resolved": "4%"}, "mean coordination number": {"bar": "missed, with an error in a change of 13% (15% among films), against a bar of 10% and 69% for predicting no change", "least_change_taken_as_resolved": "17%"}}}, "atoms_in_the_cell": {"Mg": 18, "O": 60, "Si": 21}, "density_g_per_cm3": 2.751, "youngs_modulus_gpa": 89.327, "mean_coordination": 4.385, "mean_bond_length_angstrom": 1.831, "formation_energy_ev_per_atom": -2.999, "static_dielectric_constant": 6.276, "refractive_index": 1.581, "tauc_gap_ev": 6.092, "bulk_modulus_gpa": 74.88, "shear_modulus_gpa": 34.325, "electronic_dielectric_constant": 2.467, "hse06_gap_between_levels_at_gamma_ev": 5.777, "failures": [], "structure_from_the_learned_potential": {"cubic_cell_side_angstrom": 10.674, "positions_angstrom": {"Mg": [[3.188, 1.186, 2.694], [6.203, 10.196, 2.804], [2.087, 10.28, 10.652], [7.068, 6.829, 8.0], [2.348, 4.931, 6.44], [4.286, 6.407, 3.797], [2.477, 3.963, 9.141], [7.472, 4.418, 9.854], [5.594, 3.398, 8.077], [0.26, 3.674, 10.568], [10.546, 5.81, 4.151], [7.757, 2.138, 1.275], [3.041, 1.603, 6.217], [5.808, 5.908, 1.786], [10.091, 7.3, 1.39], [9.848, 8.502, 9.278], [9.333, 3.568, 5.809], [4.412, 9.353, 7.592]], "O": [[4.307, 6.63, 10.474], [10.62, 10.183, 3.377], [0.011, 2.148, 3.184], [4.323, 10.439, 3.392], [1.935, 3.092, 7.231], [7.468, 2.778, 8.523], [9.36, 9.092, 0.438], [6.344, 4.658, 6.035], [2.228, 9.04, 4.194], [1.3, 0.666, 7.245], [3.723, 2.692, 1.456], [10.443, 7.193, 7.771], [5.09, 7.575, 8.114], [4.661, 8.217, 4.939], [0.277, 7.574, 3.125], [4.765, 7.578, 2.209], [3.838, 4.951, 5.117], [0.409, 4.691, 8.82], [2.052, 4.394, 0.359], [1.07, 2.18, 9.529], [7.22, 0.043, 0.533], [9.05, 3.628, 0.475], [9.49, 0.873, 1.402], [8.537, 5.576, 8.545], [0.647, 9.763, 9.276], [3.701, 10.409, 6.001], [4.757, 0.783, 0.256], [10.616, 8.631, 5.497], [9.012, 0.805, 9.587], [10.194, 6.768, 10.225], [8.114, 0.46, 7.259], [7.853, 3.61, 2.725], [8.763, 5.367, 5.105], [9.761, 5.505, 2.299], [4.607, 2.804, 6.498], [0.444, 3.921, 5.027], [1.887, 8.625, 7.189], [6.254, 3.004, 0.359], [6.054, 10.437, 8.774], [1.242, 6.382, 5.73], [1.815, 4.016, 2.869], [6.338, 5.946, 3.748], [7.467, 5.572, 0.904], [5.887, 5.262, 8.851], [2.354, 1.953, 4.371], [9.912, 2.355, 7.528], [5.386, 8.944, 0.203], [6.96, 1.273, 2.87], [5.57, 3.114, 4.043], [4.048, 5.148, 2.198], [3.305, 5.49, 8.182], [7.051, 8.977, 3.953], [6.264, 9.481, 6.497], [2.755, 8.687, 0.742], [8.019, 8.647, 8.385], [3.127, 10.226, 8.83], [1.554, 0.659, 1.602], [7.003, 7.134, 5.951], [4.181, 2.944, 9.446], [7.972, 2.464, 5.128]], "Si": [[3.693, 9.581, 4.621], [4.148, 7.969, 0.778], [2.916, 4.177, 1.686], [5.818, 10.372, 10.379], [8.861, 10.57, 0.259], [7.107, 2.56, 3.826], [8.563, 4.67, 1.684], [7.243, 9.878, 7.732], [1.181, 2.991, 3.949], [6.317, 8.442, 5.216], [5.026, 3.88, 5.37], [0.61, 8.855, 4.012], [1.715, 9.977, 8.1], [7.198, 5.716, 5.08], [4.553, 6.25, 8.883], [4.768, 2.446, 0.17], [8.569, 1.662, 8.243], [0.734, 7.656, 6.537], [10.086, 5.931, 8.852], [0.851, 2.117, 7.951], [0.146, 0.754, 2.387]]}}, "structure_relaxed_by_dft": {"cubic_cell_side_angstrom": 10.625, "positions_angstrom": {"Mg": [[3.195, 1.186, 2.675], [6.214, 10.158, 2.781], [2.053, 10.263, 10.604], [7.022, 6.783, 7.977], [2.314, 4.877, 6.377], [4.251, 6.4, 3.772], [2.463, 3.941, 9.089], [7.429, 4.384, 9.808], [5.558, 3.384, 8.031], [0.265, 3.625, 10.53], [10.511, 5.788, 4.124], [7.744, 2.133, 1.275], [3.033, 1.591, 6.181], [5.809, 5.932, 1.79], [10.085, 7.264, 1.378], [9.788, 8.434, 9.242], [9.302, 3.583, 5.84], [4.38, 9.303, 7.554]], "O": [[4.193, 6.579, 10.403], [10.563, 10.182, 3.405], [10.621, 2.195, 3.151], [4.335, 10.399, 3.364], [1.94, 3.047, 7.207], [7.412, 2.761, 8.465], [9.328, 9.019, 0.46], [6.316, 4.646, 6.008], [2.226, 9.009, 4.165], [1.272, 0.637, 7.187], [3.705, 2.704, 1.461], [10.404, 7.137, 7.726], [5.054, 7.535, 8.058], [4.652, 8.177, 4.905], [0.266, 7.561, 3.125], [4.736, 7.584, 2.178], [3.814, 4.927, 5.07], [0.419, 4.631, 8.766], [2.034, 4.38, 0.354], [1.066, 2.119, 9.504], [7.154, 10.584, 0.579], [9.008, 3.598, 0.463], [9.433, 0.859, 1.402], [8.496, 5.518, 8.48], [0.621, 9.707, 9.223], [3.691, 10.364, 5.972], [4.719, 0.771, 0.291], [10.576, 8.622, 5.503], [8.912, 0.792, 9.569], [10.151, 6.703, 10.173], [8.118, 0.434, 7.206], [7.832, 3.612, 2.725], [8.748, 5.355, 5.08], [9.756, 5.474, 2.278], [4.585, 2.787, 6.458], [0.466, 3.911, 5.052], [1.918, 8.557, 7.17], [6.239, 2.973, 0.362], [6.043, 10.437, 8.734], [1.257, 6.363, 5.664], [1.812, 4.054, 2.879], [6.314, 5.953, 3.735], [7.444, 5.56, 0.89], [5.844, 5.235, 8.823], [2.346, 1.947, 4.338], [9.864, 2.344, 7.514], [5.281, 8.864, 0.088], [6.98, 1.266, 2.869], [5.556, 3.094, 4.011], [4.048, 5.158, 2.178], [3.275, 5.442, 8.098], [7.061, 8.937, 3.929], [6.229, 9.443, 6.467], [2.666, 8.645, 0.747], [7.967, 8.595, 8.372], [3.113, 10.2, 8.793], [1.543, 0.677, 1.608], [6.992, 7.111, 5.94], [4.156, 2.926, 9.403], [7.954, 2.473, 5.142]], "Si": [[3.693, 9.543, 4.587], [4.065, 7.923, 0.75], [2.904, 4.192, 1.682], [5.762, 10.306, 10.328], [8.796, 10.487, 0.28], [7.104, 2.553, 3.824], [8.54, 4.655, 1.672], [7.212, 9.833, 7.698], [1.18, 3.003, 3.938], [6.309, 8.405, 5.186], [5.005, 3.864, 5.33], [0.604, 8.842, 4.011], [1.705, 9.919, 8.06], [7.181, 5.702, 5.061], [4.5, 6.215, 8.824], [4.744, 2.434, 0.179], [8.516, 1.645, 8.204], [0.75, 7.614, 6.506], [10.044, 5.871, 8.797], [0.846, 2.081, 7.92], [0.134, 0.78, 2.389]]}}, "run_times": ["melt and quench on the learned potential PET-MAD-S 1.6 (with VASP's single points, to correct its pressure), 6 runs (99 atoms): 6,031 to 7,534 s each on 4 vCPUs (AMD EPYC).", "r²SCAN+rVV10 relaxation in VASP, 6 runs (99 atoms): 182 to 453 s each on 16 vCPUs (AMD EPYC, Intel Xeon).", "r²SCAN response to a field in VASP, 4 runs (99 atoms): 802 to 1,034 s each on 16 vCPUs (AMD EPYC, Intel Xeon).", "r²SCAN+rVV10 force constants in VASP, 4 runs (99 atoms): 371 to 668 s each on 16 vCPUs (AMD EPYC, Intel Xeon).", "r²SCAN+rVV10 elastic constants in VASP, 6 runs (99 atoms): 610 to 1,196 s each on 16 vCPUs (AMD EPYC, Intel Xeon).", "HSE06 levels in VASP, 4 runs (99 atoms): 79 to 137 s each on 16 vCPUs (AMD EPYC, Intel Xeon).", "r²SCAN optical spectrum in VASP, 4 runs (99 atoms): 330 to 499 s each on 16 vCPUs (AMD EPYC)."]}